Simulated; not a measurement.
{"material": "amorphous Ta₀.₇In₀.₃O₂.₂ on GaN", "family": "amorphous insulators on GaN and silicon carbide", "design": {"channel": "GaN", "host": "Ta", "guest": "In", "share": 0.3, "nitrogen": 0}, "what": "one cell of amorphous Ta₀.₇In₀.₃O₂.₂", "formula": "In9Ta21O66", "method": "Quenched from the melt with the learned potential PET-MAD, which also gave the vibrations, and relaxed with its cell in r²SCAN (our DFT code). The gap with vibrations is from one snapshot, so its difference from the gap at rest is noisy. A gap is at Γ. It passes over one filled level for every 20 anions, and up to as many empty ones that are spread over fewer than ten atoms. The optical permittivity is from r²SCAN in VASP.", "check_against_measurements": {"summary": "Barriers for holes were compared with 18 photoemission values from three groups, mostly of simple oxides on GaN. A change of insulator within one group's values was 0.63 eV off, against 1.03 eV for predicting no change, but among the metal oxides alone it was hardly better than predicting no change. Barriers for electrons failed the same check (1.6 eV off, no better than no change), and oxynitrides, the interface's own dipole and the other properties are unchecked.", "properties": {"barrier for holes": {"bar": "missed, with an error in a change of 0.63 eV, where 0.5 was allowed and predicting no change gives 1.03", "least_change_taken_as_resolved": "0.65 eV"}}, "failed": {"barrier for electrons": "an error in a change of 1.63 eV, against a bar of 0.50 and 1.60 for predicting no change"}}, "known_limit": "Against 12 measured cases on GaN and SiC, ten of this method's conduction edges were within about 0.8 eV, as often high as low. MgO's was about 3 eV too low, and that of an oxide of Al and Ti 1.5 eV too high. So a change in the barrier for electrons between insulators was no better than predicting none.", "caveats": ["By our own rule, a cell is partly crystallised if its cations' strongest Bragg peak is over half a perfect crystal's. Glassy ones have 0.15 to 0.4 of it, and some lie between.", "The hybrid's gaps of these glasses can miss those of real films by about 2 eV either way. Silica's is 9.9 eV against a measured 8.9 (Afanas'ev and Stesmans, 2000), and MgO's barriers on GaN are 2.3 eV for holes and 0.1 for electrons, against a measured 1.2 and 2.8 (Supardan and colleagues, 2019)."], "quench_ps": 14.4, "partly_crystallised": false, "density_g_cm3": 6.862, "optical_permittivity_zz": 3.98, "gap_ev": {"r2scan": 3.721, "hse06": 4.81, "dielectric_dependent_pbe0": 5.578, "dielectric_dependent_pbe0_with_vibrations": 5.261}, "cations": {"In": {"anions_around": 5.111, "median_bond_angstrom": 2.118}, "Ta": {"anions_around": 5.667, "median_bond_angstrom": 1.966}}, "largest_force_left_ev_angstrom": 0.029, "structure_from_learned_potential": {"lattice_angstrom": [[11.44, 0.0, 0.0], [0.0, 11.44, 0.0], [0.0, 0.0, 11.44]], "sites_fractional": [["O", 0.0942, 0.9109, 0.4357], ["O", 0.1735, 0.9718, 0.9138], ["In", 0.3112, 0.3103, 0.1087], ["In", 0.9368, 0.6238, 0.8216], ["O", 0.242, 0.0811, 0.6602], ["O", 0.5972, 0.8475, 0.891], ["O", 0.3629, 0.8772, 0.7848], ["O", 0.8049, 0.7472, 0.8449], ["Ta", 0.3307, 0.5725, 0.9576], ["In", 0.3554, 0.2716, 0.8305], ["O", 0.3685, 0.4767, 0.5462], ["Ta", 0.8195, 0.6693, 0.5152], ["O", 0.4802, 0.2328, 0.1002], ["In", 0.4758, 0.7709, 0.3807], ["O", 0.4264, 0.2295, 0.6645], ["O", 0.3081, 0.826, 0.3572], ["Ta", 0.8748, 0.1943, 0.681], ["O", 0.3523, 0.5836, 0.7793], ["O", 0.9699, 0.3196, 0.6224], ["O", 0.6252, 0.1225, 0.2542], ["Ta", 0.2894, 0.206, 0.5627], ["O", 0.7838, 0.0529, 0.6488], ["O", 0.9999, 0.082, 0.6292], ["Ta", 0.1013, 0.4175, 0.6385], ["Ta", 0.532, 0.6263, 0.1341], ["O", 0.9256, 0.3523, 0.0426], ["In", 0.0894, 0.6747, 0.0527], ["O", 0.2715, 0.74, 0.957], ["O", 0.9308, 0.5886, 0.0138], ["O", 0.3711, 0.4098, 0.9536], ["O", 0.9506, 0.6796, 0.4245], ["O", 0.8585, 0.598, 0.65], ["In", 0.1521, 0.087, 0.0536], ["Ta", 0.0895, 0.5941, 0.3583], ["Ta", 0.6665, 0.4571, 0.3211], ["O", 0.8042, 0.4929, 0.2173], ["O", 0.7172, 0.1083, 0.9868], ["Ta", 0.791, 0.158, 0.3364], ["O", 0.6408, 0.1365, 0.4774], ["O", 0.4987, 0.6463, 0.967], ["Ta", 0.6639, 0.6903, 0.8918], ["Ta", 0.86, 0.1967, 0.0184], ["Ta", 0.2222, 0.955, 0.3243], ["Ta", 0.5888, 0.2153, 0.9862], ["O", 0.0991, 0.5347, 0.5276], ["O", 0.1407, 0.8617, 0.6792], ["O", 0.9808, 0.0971, 0.0073], ["O", 0.4937, 0.0889, 0.8906], ["O", 0.2287, 0.3201, 0.6973], ["O", 0.0576, 0.4995, 0.7678], ["O", 0.7113, 0.3307, 0.0193], ["O", 0.7667, 0.5181, 0.8794], ["O", 0.1789, 0.3088, 0.488], ["O", 0.7151, 0.5745, 0.433], ["Ta", 0.6956, 0.9753, 0.5373], ["In", 0.0877, 0.2772, 0.331], ["O", 0.5007, 0.5911, 0.3281], ["O", 0.4672, 0.7023, 0.5515], ["Ta", 0.5047, 0.9498, 0.8068], ["O", 0.5356, 0.3885, 0.4066], ["O", 0.551, 0.9367, 0.4232], ["O", 0.051, 0.4524, 0.3], ["O", 0.419, 0.1911, 0.4499], ["O", 0.3251, 0.3754, 0.2777], ["O", 0.2614, 0.204, 0.9671], ["O", 0.7339, 0.2836, 0.652], ["O", 0.1575, 0.9529, 0.1787], ["O", 0.0848, 0.6908, 0.2263], ["O", 0.1799, 0.5306, 0.9987], ["O", 0.9403, 0.1922, 0.3928], ["O", 0.8407, 0.1674, 0.183], ["O", 0.5689, 0.4487, 0.64], ["O", 0.2559, 0.5928, 0.3687], ["O", 0.6936, 0.6327, 0.0531], ["O", 0.2156, 0.0829, 0.4506], ["Ta", 0.1209, 0.9895, 0.579], ["Ta", 0.8171, 0.4789, 0.0553], ["O", 0.1693, 0.214, 0.1879], ["O", 0.5676, 0.9685, 0.6587], ["O", 0.0612, 0.7471, 0.8824], ["Ta", 0.2002, 0.8386, 0.8415], ["O", 0.5927, 0.632, 0.7539], ["Ta", 0.3806, 0.4848, 0.3794], ["Ta", 0.4596, 0.5793, 0.6546], ["O", 0.8757, 0.2183, 0.8364], ["In", 0.6804, 0.41, 0.7748], ["O", 0.553, 0.3046, 0.8512], ["O", 0.5414, 0.7696, 0.2082], ["O", 0.5874, 0.4686, 0.1759], ["O", 0.7423, 0.3189, 0.3623], ["In", 0.567, 0.2841, 0.5573], ["O", 0.371, 0.036, 0.2754], ["O", 0.7934, 0.0014, 0.4033], ["O", 0.3721, 0.5807, 0.1254], ["Ta", 0.5064, 0.0822, 0.3523], ["O", 0.7454, 0.8132, 0.5459]]}, "structure_after_r2scan": {"lattice_angstrom": [[11.525, 0.044, 0.447], [0.044, 11.641, 0.187], [0.447, 0.187, 10.643]], "sites_fractional": [["O", 0.082, 0.9284, 0.4483], ["O", 0.1392, 0.9436, 0.93], ["In", 0.3138, 0.2896, 0.1224], ["In", 0.9549, 0.5973, 0.7968], ["O", 0.2276, 0.0882, 0.6868], ["O", 0.6158, 0.8433, 0.8523], ["O", 0.3641, 0.8842, 0.8189], ["O", 0.8134, 0.7181, 0.761], ["Ta", 0.334, 0.5684, 0.9835], ["In", 0.3963, 0.2897, 0.8295], ["O", 0.37, 0.5095, 0.5282], ["Ta", 0.7856, 0.6547, 0.5779], ["O", 0.4792, 0.2057, 0.1533], ["In", 0.4664, 0.7957, 0.3843], ["O", 0.4377, 0.2036, 0.6632], ["O", 0.2915, 0.8192, 0.3645], ["Ta", 0.8678, 0.1996, 0.6302], ["O", 0.3509, 0.5876, 0.7918], ["O", 0.9874, 0.3178, 0.6103], ["O", 0.6558, 0.1164, 0.2062], ["Ta", 0.2952, 0.1986, 0.5711], ["O", 0.7727, 0.0624, 0.6173], ["O", 0.9875, 0.0778, 0.6586], ["Ta", 0.1158, 0.4039, 0.6499], ["Ta", 0.5482, 0.6614, 0.1301], ["O", 0.9213, 0.3691, 0.0223], ["In", 0.0656, 0.6426, 0.057], ["O", 0.2598, 0.7238, 0.9864], ["O", 0.907, 0.5902, 0.9929], ["O", 0.3849, 0.4102, 0.971], ["O", 0.9277, 0.6663, 0.4853], ["O", 0.8336, 0.52, 0.6739], ["In", 0.1535, 0.0917, 0.0399], ["Ta", 0.0664, 0.5914, 0.3859], ["Ta", 0.6736, 0.4758, 0.3258], ["O", 0.8214, 0.5163, 0.2255], ["O", 0.751, 0.1049, 0.9773], ["Ta", 0.7864, 0.1622, 0.3133], ["O", 0.63, 0.1424, 0.4394], ["O", 0.5051, 0.6496, 0.9556], ["Ta", 0.671, 0.6868, 0.8654], ["Ta", 0.878, 0.2156, 0.9806], ["Ta", 0.22, 0.9551, 0.3274], ["Ta", 0.6117, 0.1862, 0.0204], ["O", 0.106, 0.5451, 0.5658], ["O", 0.1617, 0.8571, 0.6815], ["O", 0.0173, 0.1488, 0.9435], ["O", 0.5228, 0.0658, 0.9324], ["O", 0.258, 0.3268, 0.7], ["O", 0.0614, 0.4538, 0.8044], ["O", 0.7161, 0.3135, 0.0497], ["O", 0.7158, 0.5172, 0.9042], ["O", 0.1863, 0.2999, 0.4931], ["O", 0.7037, 0.5672, 0.4668], ["Ta", 0.6864, 0.9709, 0.5144], ["In", 0.0688, 0.2747, 0.3538], ["O", 0.523, 0.6164, 0.3228], ["O", 0.4592, 0.7215, 0.5627], ["Ta", 0.5082, 0.9538, 0.8143], ["O", 0.5278, 0.4044, 0.3887], ["O", 0.5536, 0.952, 0.3967], ["O", 0.0295, 0.4484, 0.343], ["O", 0.4157, 0.1948, 0.4285], ["O", 0.3226, 0.381, 0.2809], ["O", 0.2949, 0.19, 0.9668], ["O", 0.7309, 0.2944, 0.6039], ["O", 0.1572, 0.9603, 0.1766], ["O", 0.0457, 0.6802, 0.2404], ["O", 0.1887, 0.5133, 0.0421], ["O", 0.9094, 0.1977, 0.4328], ["O", 0.8829, 0.1731, 0.168], ["O", 0.5343, 0.4275, 0.6745], ["O", 0.2336, 0.5895, 0.3564], ["O", 0.6971, 0.6993, 0.0411], ["O", 0.2221, 0.0766, 0.4638], ["Ta", 0.1171, 0.9941, 0.6014], ["Ta", 0.7981, 0.4741, 0.0596], ["O", 0.1574, 0.2088, 0.1993], ["O", 0.5539, 0.989, 0.6488], ["O", 0.0744, 0.7114, 0.8665], ["Ta", 0.2032, 0.8242, 0.854], ["O", 0.6134, 0.6316, 0.7099], ["Ta", 0.3771, 0.5106, 0.344], ["Ta", 0.4563, 0.5808, 0.6502], ["O", 0.8408, 0.2551, 0.8031], ["In", 0.6969, 0.3973, 0.7638], ["O", 0.5781, 0.2796, 0.8754], ["O", 0.5125, 0.8036, 0.188], ["O", 0.6265, 0.5016, 0.1545], ["O", 0.7355, 0.3258, 0.3342], ["In", 0.5634, 0.2876, 0.5387], ["O", 0.3727, 0.0244, 0.2718], ["O", 0.7945, 0.0047, 0.3726], ["O", 0.3932, 0.5768, 0.1527], ["Ta", 0.5052, 0.1024, 0.311], ["O", 0.724, 0.8141, 0.5445]]}, "run_times": ["r²SCAN and HSE06 on the channel's crystal in our DFT code (4 atoms): 11 s on 16 vCPUs (Intel Xeon).", "melt, quench and vibrations of the glass with PET-MAD, 6 runs (96 atoms): 2,368 to 2,606 s each on 4 vCPUs (AMD EPYC).", "r²SCAN relaxation of the glass in our DFT code, 6 runs (96 atoms): 243 to 528 s each on 16 vCPUs (AMD EPYC).", "levels of the glass in our DFT code, once with HSE06 and twice with dielectric-dependent PBE0, 6 runs (96 atoms): 219 to 619 s each on 16 vCPUs (AMD EPYC, Intel Xeon).", "melt and quench of the insulator on the channel with PET-MAD, 10 runs (286 atoms): 1,297 to 4,021 s each on 16 vCPUs (AMD EPYC).", "r²SCAN relaxation of the stack in our DFT code, 10 runs (376 atoms): 356 to 1,114 s each on 16 vCPUs (AMD EPYC, Intel Xeon)."]}